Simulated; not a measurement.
{"formula": "ZnGa3ON3", "space_group": "P1", "property": "spin–orbit splittings at the band edges", "method": {"name": "r²SCAN with spin–orbit coupling", "program": "dft", "known_error": "In our tests on 11 semiconductors with no atom heavier than tellurium, r²SCAN's split-off energies were typically 5% under the measured ones (in Carrier and Wei, arXiv:cond-mat/0403409), while its gaps are usually too narrow, and its spin splittings have had only one test against measurement (Sakano et al., arXiv:1205.3005)."}, "notes": ["The bands, and so the gap, were made self-consistent with spin–orbit coupling, with no atom moved.", "The remaining notes are on the crystal's structure and ground state.", "The gap of an oxide of Zn, Cd, In or tetravalent Sn in r²SCAN is often half the real one."], "caution": "Some of these results are doubtful; see the notes after them.", "values": {"r²SCAN_gap_without_the_coupling_eV": 0.57, "r²SCAN_gap_with_the_coupling_eV": 0.57, "valence_top_at": "Γ", "conduction_bottom_at": "Γ", "valence_spin_splitting_meV": 0, "valence_spin_splitting_coefficient_α_eV_Å": 0.08, "conduction_spin_splitting_meV": 0, "conduction_spin_splitting_coefficient_α_eV_Å": "under 0.05"}, "structure": {"cell": {"a": 6.407, "b": 6.407, "c": 10.395, "alpha": 89.85, "beta": 89.96, "gamma": 60.01}, "sites": [["Zn", "1a", 0, 0, 0], ["Zn", "1a", 0.1612, 0.1765, 0.7457], ["Zn", "1a", 0.4941, 0.011, 0.9996], ["Zn", "1a", 0.6654, 0.6676, 0.2415], ["Ga", "1a", 0.0084, 0.4957, 0.9902], ["Ga", "1a", 0.1658, 0.1701, 0.2351], ["Ga", "1a", 0.1679, 0.6593, 0.7366], ["Ga", "1a", 0.1688, 0.664, 0.2368], ["Ga", "1a", 0.4964, 0.4934, 0.9916], ["Ga", "1a", 0.4988, 0.5008, 0.4819], ["Ga", "1a", 0.5087, 0.9958, 0.4805], ["Ga", "1a", 0.6632, 0.171, 0.235], ["Ga", "1a", 0.6634, 0.1731, 0.7357], ["Ga", "1a", 0.6726, 0.6586, 0.7364], ["Ga", "1a", 0.9952, 0.5099, 0.4811], ["Ga", "1a", 0.9954, 0.995, 0.4827], ["O", "1a", 0.1663, 0.1653, 0.5441], ["O", "1a", 0.5125, 0.9933, 0.788], ["O", "1a", 0.6707, 0.6562, 0.038], ["O", "1a", 0.9936, 0.9939, 0.786], ["N", "1a", 0.0072, 0.4969, 0.3005], ["N", "1a", 0.1594, 0.1763, 0.0499], ["N", "1a", 0.1672, 0.6665, 0.5505], ["N", "1a", 0.1703, 0.6598, 0.0501], ["N", "1a", 0.4945, 0.0098, 0.2996], ["N", "1a", 0.4957, 0.4973, 0.3], ["N", "1a", 0.4989, 0.5015, 0.7996], ["N", "1a", 0.6647, 0.1745, 0.0502], ["N", "1a", 0.666, 0.1676, 0.5506], ["N", "1a", 0.6657, 0.6665, 0.5498], ["N", "1a", 0.9934, 0.5125, 0.8013], ["N", "1a", 0.9998, 0.0005, 0.2998]], "relaxed_in": "r²SCAN", "starting_structure": "a calculated one from the Open Quantum Materials Database"}, "ground_state": {"method": "r²SCAN", "program": "dft", "energy_above_hull_meV_per_atom": 58, "magnetic_order": "none"}, "notes_on_the_results": {"notes": ["r²SCAN's gap with the coupling, 0.57 eV, is well under HSE06's with spin–orbit coupling, 1.52, which can make the spin splittings many times too large.", "Without the coupling, neither edge is a threefold level that lies clear of the other bands, so no split-off energy is given.", "Spins at the valence edge: the band's two branches lie within 1 meV of each other. Near Γ they part by 2αk, with a linear coefficient α of 0.08 eV Å along [1 0 0] and next to nothing across it. The spins keep mostly to one axis, along [1 −2 2]. Their component along it makes up 99% of their squared length, with each direction of k weighted by its splitting squared. Rashba's pattern makes up 55% of the spins' squared length, with the same weights.", "Spins at the conduction edge: the band's two branches lie within 1 meV of each other. Near Γ they have no splitting that is linear in k, or one with a coefficient under 0.05 eV Å."]}, "run_times": {"this_property": ["r²SCAN+SOC single point with band energies (32 atoms, 60 k-points, with a search for the band edges over many further k-points): 3.7 min on 16 vCPUs (AMD EPYC)."]}}